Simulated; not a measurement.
{"formula": "Tl2AtBr", "space_group": "R-3m", "property": "spin–orbit splittings at the band edges", "method": {"name": "r²SCAN with spin–orbit coupling", "program": "dft", "known_error": "In our tests on 11 semiconductors with no atom heavier than tellurium, r²SCAN's split-off energies were typically 5% under the measured ones (in Carrier and Wei, arXiv:cond-mat/0403409), while its gaps are usually too narrow, and its spin splittings have had only one test against measurement (Sakano et al., arXiv:1205.3005)."}, "notes": ["The bands, and so the gap, were made self-consistent with spin–orbit coupling, with no atom moved.", "The crystal has an inversion, which with time reversal keeps every level twofold, so no band's spins are split.", "The remaining notes are on the crystal's structure and ground state.", "Nearly all the compounds of At from which the hull is built are copies of like elements' compounds, so a missing competing phase is likelier than usual.", "Spin–orbit coupling, left out unless a result names it, is strong in At. In our r²SCAN tests it raised four astatides' formation energies by 0.2 eV per At atom, lowered KAtF₄'s by as much, and narrowed the astatides' gaps by up to 0.9 eV.", "Without spin–orbit coupling, the gap in r²SCAN+rVV10 of a halide of Tl or Pb is typically about 10% too narrow.", "With spin–orbit coupling a gap in r²SCAN+rVV10 is usually too narrow, so it needn't be nearer the real one than the gap without."], "values": {"r²SCAN_gap_without_the_coupling_eV": 2.03, "r²SCAN_gap_with_the_coupling_eV": 1.39, "valence_top_at": "Γ", "conduction_bottom_at": "Γ", "valence_spin_splitting_meV": 0, "valence_spin_splitting_coefficient_α_eV_Å": 0, "conduction_spin_splitting_meV": 0, "conduction_spin_splitting_coefficient_α_eV_Å": 0}, "structure": {"cell": {"a": 4.874, "c": 23.142}, "sites": [["Tl", "6c", 0, 0, 0.2416], ["At", "3a", 0, 0, 0], ["Br", "3b", 0, 0, 0.5]], "relaxed_in": "r²SCAN+rVV10", "starting_structure": "a guess, made by putting other elements into another crystal's structure, with its cell estimated from like compounds, by learned potentials and a fit to DFT's volumes"}, "ground_state": {"method": "r²SCAN+rVV10", "program": "dft", "energy_above_hull_meV_per_atom": 28, "magnetic_order": "none"}, "notes_on_the_results": {"notes": ["Without the coupling, neither edge is a threefold level that lies clear of the other bands, so no split-off energy is given."]}, "run_times": {"this_property": ["r²SCAN single point, 2 runs (4 atoms): 4 s (64 k-points) and 6 s (256 k-points) on 4 vCPUs (Intel Xeon).", "r²SCAN single point with band energies, 2 runs (4 atoms, 64 k-points): 4 s (bands at 9 k-points) and 7 s (bands at 48 k-points) on 4 vCPUs (Intel Xeon).", "r²SCAN+SOC single point with band energies (4 atoms, 64 k-points, with a search for the band edges over many further k-points): 26 s on 16 vCPUs (Intel Xeon).", "Together these used 8.3 vCPU-minutes."]}}